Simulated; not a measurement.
{"material": "amorphous Hf₀.₈Mg₀.₂O₁.₈ on monolayer MoSe₂", "family": "amorphous insulators on monolayer channels", "design": {"channel": "MoSe2", "host": "Hf", "guest": "Mg", "share": 0.2, "nitrogen": 0}, "what": "one periodic stack of amorphous Hf₀.₈Mg₀.₂O₁.₈ and monolayer MoSe₂, with two interfaces", "formula": "Hf36Mg9Mo12H8O85Se24", "method": "A stack is periodic, with one perfect trigonal prismatic sheet of 12 formula units between the two faces of a film of the insulator. The film was melted and quenched alone by the learned potential PET-MAD, with every mass set to 25 u, and four hydrogens on each face, which extra anions balance (two H₂O in an oxide). Restraints kept it within 21 Å, the anions apart, and each hydrogen on an anion near its face. That potential, with D3's dispersion, laid the sheet on the film and set the stack's height. Then r²SCAN+rVV10 relaxed its atoms for up to about eight steps at Γ, and r²SCAN at one other k-point lined up the sheet and the film's middle by the potentials at their atoms. The insulator's edges are medians over 6 cells of the glass alone, which PET-MAD quenched and r²SCAN relaxed. They are from PBE0 with 1/ε∞ of exact exchange, in one snapshot of PET-MAD's zero-point and 300 K vibrations. The sheet is cut from the 2H crystal, as r²SCAN+rVV10 relaxes that. Its edges are the free sheet's in HSE06, each moved as spin–orbit coupling moves r²SCAN's. The code is our DFT code, but for the crystal, the spin–orbit shifts and the glass's ε∞, which are VASP's.", "check_against_measurements": {"summary": "This method failed its check, against 20 barriers for holes by photoemission on MoS₂ and WS₂ of one or more layers. A change of insulator was 1.31 eV off (root mean square), where 0.5 was allowed and predicting no change gives 1.28. The values were 1.0 eV off, and the worst, one each of TiO₂ and ZnO, 2.5 eV. Three changes of channel on silica were 0.95 eV off, against 0.57. Six conduction edges by internal photoemission were from 0.4 eV too low to 1.4 eV too high. These figures are from before hydrogen was tethered to the anions in the melt. The channel's gap, which the barrier for electrons subtracts, is unchecked, as are the density, the permittivity and the bonds.", "properties": {}}, "caveats": ["The barriers rest on the dipoles of the film's faces, which the potential and the assumed amount of hydrogen set, and the standard errors leave that out. The potential feels no long-range field, and nothing keeps a film unpolarised. So a stack's barriers are for the film's middle, between faces whose own can differ by 2 eV. An insulator that is grown on a sheet may meet it quite differently, and its screening of the sheet's gap isn't included.", "A stack has a gap if r²SCAN gives it over 0.3 eV at its one k-point. The others are averaged in, and the mean is unsound if they are the majority.", "By our own rule, a cell is partly crystallised if its cations' strongest Bragg peak is over half a perfect crystal's. Glassy ones have 0.15 to 0.4 of it, and some lie between.", "The hybrid's gaps of these glasses can miss those of real films by about 2 eV either way. Silica's is 9.9 eV against a measured 8.9 (Afanas'ev and Stesmans, 2000).", "The quick quench leaves defects in some films, such as molecules of water, or silicon with under four anions."], "this_stack": {"electron_barrier_ev": 2.538, "hole_barrier_ev": 1.852, "r2scan_gap_at_one_k_point_ev": 1.999}, "mean_of_all_stacks": {"electron_barrier_ev": 2.124, "hole_barrier_ev": 2.266, "percent_with_a_gap": 100.0}, "partly_crystallised": false, "strongest_bragg_peak_of_the_cations": 0.202, "closest_pair_across_without_hydrogen": {"atoms": "Se–O", "angstrom": 3.11}, "hydrogens_on_no_anion": 0, "oxygens_with_two_or_more_hydrogens": 0, "quench_ps": 13.8, "structure_from_learned_potential": {"lattice_angstrom": [[11.46, 0.0, 0.0], [-5.73, 9.924, 0.0], [0.0, 0.0, 25.119]], "sites_fractional": [["Mo", 0.157, 0.655, 0.067], ["Se", 0.8215, 0.3207, 0.0008], ["Se", 0.8168, 0.3179, 0.13], ["Mo", 0.3224, 0.9874, 0.0678], ["Se", 0.9895, 0.6555, 0.0015], ["Se", 0.9894, 0.6519, 0.1338], ["Mo", 0.1562, 0.1546, 0.0681], ["Se", 0.8216, 0.8189, 0.0035], ["Se", 0.8226, 0.8211, 0.1344], ["Mo", 0.3246, 0.488, 0.0672], ["Se", 0.9891, 0.1542, 0.0023], ["Se", 0.9889, 0.1561, 0.1336], ["Mo", 0.4897, 0.8203, 0.0679], ["Se", 0.1569, 0.4881, 0.0012], ["Se", 0.1581, 0.4887, 0.1316], ["Mo", 0.4891, 0.3204, 0.0675], ["Se", 0.1552, 0.9869, 0.0024], ["Se", 0.1562, 0.9885, 0.134], ["Mo", 0.6552, 0.6532, 0.0687], ["Se", 0.3224, 0.32, 0.0017], ["Se", 0.3233, 0.3216, 0.1337], ["Mo", 0.8218, 0.9871, 0.0682], ["Se", 0.4909, 0.6544, 0.0019], ["Se", 0.4886, 0.6537, 0.1341], ["Mo", 0.6524, 0.1503, 0.0662], ["Se", 0.3238, 0.8216, 0.0017], ["Se", 0.3225, 0.8207, 0.1333], ["Mo", 0.8216, 0.4883, 0.0668], ["Se", 0.4868, 0.1529, 0.0011], ["Se", 0.4891, 0.1537, 0.1331], ["Mo", 0.9895, 0.8208, 0.0686], ["Se", 0.6549, 0.488, 0.0015], ["Se", 0.6558, 0.4861, 0.1338], ["Mo", 0.9889, 0.3213, 0.0667], ["Se", 0.656, 0.9848, 0.0011], ["Se", 0.6551, 0.9874, 0.1336], ["Hf", 0.8705, 0.2095, 0.6234], ["Hf", 0.5139, 0.5378, 0.5546], ["Hf", 0.4619, 0.3171, 0.7257], ["O", 0.2681, 0.2581, 0.7216], ["Mg", 0.1563, 0.3379, 0.6982], ["O", 0.0136, 0.6799, 0.2853], ["Mg", 0.0296, 0.5895, 0.5776], ["O", 0.4326, 0.6219, 0.8072], ["O", 0.1592, 0.3181, 0.3047], ["O", 0.3179, 0.9544, 0.3495], ["O", 0.6616, 0.723, 0.5804], ["Hf", 0.6155, 0.6752, 0.7831], ["Hf", 0.0472, 0.7861, 0.6607], ["Hf", 0.0209, 0.0196, 0.5998], ["O", 0.8475, 0.1957, 0.7855], ["O", 0.4119, 0.007, 0.6743], ["O", 0.6626, 0.7973, 0.2797], ["O", 0.9673, 0.0042, 0.7721], ["O", 0.9342, 0.889, 0.5268], ["O", 0.8841, 0.8257, 0.6294], ["O", 0.8139, 0.0422, 0.6812], ["O", 0.8248, 0.4231, 0.8153], ["O", 0.1654, 0.0976, 0.544], ["Hf", 0.7111, 0.8525, 0.6435], ["Hf", 0.7988, 0.0373, 0.5074], ["O", 0.4109, 0.529, 0.3086], ["Hf", 0.7322, 0.2133, 0.3827], ["O", 0.3123, 0.5689, 0.6965], ["O", 0.2089, 0.2196, 0.4061], ["O", 0.9598, 0.9677, 0.8993], ["O", 0.9152, 0.5653, 0.5123], ["O", 0.7455, 0.809, 0.3786], ["O", 0.7738, 0.6737, 0.8194], ["O", 0.1446, 0.5225, 0.6006], ["O", 0.0018, 0.4317, 0.4575], ["Mg", 0.142, 0.066, 0.7329], ["O", 0.1842, 0.73, 0.675], ["O", 0.4882, 0.1911, 0.7694], ["Hf", 0.0803, 0.0017, 0.4682], ["O", 0.4558, 0.7448, 0.3656], ["Hf", 0.2681, 0.5917, 0.77], ["O", 0.9888, 0.3947, 0.2294], ["Hf", 0.1115, 0.8215, 0.3439], ["Hf", 0.848, 0.3472, 0.51], ["O", 0.8386, 0.016, 0.5874], ["O", 0.0661, 0.9402, 0.2919], ["Hf", 0.757, 0.9442, 0.328], ["Hf", 0.3655, 0.2121, 0.5421], ["Hf", 0.4188, 0.0017, 0.7493], ["O", 0.2105, 0.686, 0.5042], ["Hf", 0.2715, 0.5912, 0.3427], ["O", 0.5335, 0.3102, 0.6578], ["O", 0.6893, 0.191, 0.6481], ["O", 0.6647, 0.5013, 0.5867], ["O", 0.7608, 0.1707, 0.4607], ["O", 0.8594, 0.3799, 0.5897], ["Hf", 0.8642, 0.5186, 0.33], ["O", 0.6529, 0.3099, 0.4995], ["O", 0.4219, 0.9077, 0.4688], ["O", 0.4766, 0.3261, 0.4047], ["Hf", 0.7893, 0.0178, 0.76], ["O", 0.6426, 0.8729, 0.4853], ["O", 0.1172, 0.9913, 0.6608], ["O", 0.4245, 0.0779, 0.5589], ["Hf", 0.0638, 0.6302, 0.4509], ["O", 0.2272, 0.9669, 0.7617], ["O", 0.6825, 0.7882, 0.7189], ["Mg", 0.7926, 0.5468, 0.7694], ["O", 0.7202, 0.5557, 0.3103], ["O", 0.3007, 0.0855, 0.4718], ["O", 0.3163, 0.7988, 0.7805], ["Hf", 0.1858, 0.3818, 0.5694], ["O", 0.2177, 0.7205, 0.3855], ["O", 0.6737, 0.0906, 0.553], ["Mg", 0.0595, 0.2926, 0.438], ["O", 0.9741, 0.3268, 0.6843], ["O", 0.213, 0.3532, 0.4947], ["O", 0.5627, 0.5608, 0.4043], ["O", 0.7281, 0.8718, 0.8204], ["O", 0.638, 0.0151, 0.3528], ["O", 0.902, 0.613, 0.6239], ["O", 0.3509, 0.3509, 0.587], ["O", 0.5361, 0.8532, 0.6438], ["O", 0.0625, 0.4973, 0.3235], ["Hf", 0.3516, 0.1356, 0.3893], ["O", 0.079, 0.5798, 0.7853], ["Hf", 0.9387, 0.3821, 0.7579], ["O", 0.5272, 0.1211, 0.4066], ["O", 0.9611, 0.0849, 0.4596], ["O", 0.9631, 0.6649, 0.3872], ["Hf", 0.9781, 0.2983, 0.3015], ["O", 0.7091, 0.6191, 0.4922], ["Hf", 0.2597, 0.8803, 0.5239], ["O", 0.0537, 0.8128, 0.8525], ["Hf", 0.8275, 0.688, 0.5616], ["O", 0.3789, 0.8353, 0.5743], ["O", 0.0833, 0.2226, 0.6236], ["O", 0.9294, 0.0884, 0.2958], ["Hf", 0.6135, 0.6395, 0.3298], ["O", 0.5825, 0.9703, 0.7693], ["O", 0.4562, 0.6004, 0.4858], ["O", 0.3762, 0.5823, 0.5836], ["O", 0.13, 0.3976, 0.7692], ["Hf", 0.9033, 0.8712, 0.8317], ["O", 0.4692, 0.381, 0.4984], ["Mg", 0.091, 0.5872, 0.2468], ["Hf", 0.3629, 0.4228, 0.4353], ["O", 0.9179, 0.2298, 0.3766], ["Hf", 0.3127, 0.6835, 0.6343], ["O", 0.3081, 0.1758, 0.3166], ["O", 0.1136, 0.8082, 0.5804], ["O", 0.106, 0.8303, 0.4703], ["O", 0.9588, 0.2602, 0.5433], ["O", 0.7672, 0.4092, 0.4012], ["Mg", 0.644, 0.7254, 0.4489], ["Hf", 0.7321, 0.4024, 0.6409], ["O", 0.7959, 0.3161, 0.3113], ["Hf", 0.1282, 0.1372, 0.3299], ["O", 0.9708, 0.7361, 0.7381], ["Mg", 0.4285, 0.7506, 0.5097], ["O", 0.2343, 0.4681, 0.4021], ["O", 0.5952, 0.5024, 0.7513], ["Hf", 0.4369, 0.9015, 0.3891], ["O", 0.2789, 0.6707, 0.2642], ["Hf", 0.6444, 0.4437, 0.4494], ["Hf", 0.1247, 0.7711, 0.7847], ["Mg", 0.5631, 0.1055, 0.4897], ["O", 0.1062, 0.9755, 0.3871], ["Hf", 0.5293, 0.0204, 0.6141], ["O", 0.8176, 0.4425, 0.712], ["H", 0.9315, 0.3523, 0.1991], ["H", 0.0352, 0.9109, 0.2562], ["H", 0.3563, 0.4356, 0.2976], ["H", 0.36, 0.7099, 0.2434], ["H", 0.0968, 0.8496, 0.8862], ["H", 0.93, 0.0249, 0.9146], ["H", 0.7451, 0.3439, 0.8275], ["H", 0.5379, 0.8885, 0.7902]]}, "structure_after_r2scan": {"lattice_angstrom": [[11.46, 0.0, 0.0], [-5.73, 9.924, 0.0], [0.0, 0.0, 25.119]], "sites_fractional": [["Mo", 0.1488, 0.6071, 0.0564], ["Se", 0.8147, 0.2743, 0.9904], ["Se", 0.8134, 0.2725, 0.1217], ["Mo", 0.3148, 0.9408, 0.0567], ["Se", 0.9816, 0.6078, 0.9905], ["Se", 0.9827, 0.6079, 0.123], ["Mo", 0.1485, 0.1073, 0.0565], ["Se", 0.8142, 0.7729, 0.9909], ["Se", 0.8151, 0.7744, 0.1233], ["Mo", 0.3157, 0.4409, 0.0561], ["Se", 0.9817, 0.1082, 0.991], ["Se", 0.982, 0.108, 0.1229], ["Mo", 0.4821, 0.7738, 0.0565], ["Se", 0.1487, 0.441, 0.9899], ["Se", 0.1507, 0.4411, 0.1223], ["Mo", 0.482, 0.2739, 0.0565], ["Se", 0.1481, 0.9402, 0.9905], ["Se", 0.1484, 0.9413, 0.123], ["Mo", 0.6483, 0.6071, 0.0572], ["Se", 0.3153, 0.2736, 0.9901], ["Se", 0.3154, 0.2743, 0.1225], ["Mo", 0.8149, 0.9404, 0.0568], ["Se", 0.4829, 0.6077, 0.9902], ["Se", 0.4811, 0.607, 0.1229], ["Mo", 0.6472, 0.1059, 0.0563], ["Se", 0.3151, 0.7741, 0.9904], ["Se", 0.3154, 0.774, 0.1226], ["Mo", 0.8148, 0.4411, 0.0567], ["Se", 0.4811, 0.1068, 0.9902], ["Se", 0.4816, 0.1071, 0.1227], ["Mo", 0.9817, 0.7745, 0.0569], ["Se", 0.6487, 0.4413, 0.9905], ["Se", 0.6479, 0.4401, 0.1231], ["Mo", 0.9825, 0.275, 0.0566], ["Se", 0.6486, 0.94, 0.9901], ["Se", 0.648, 0.9402, 0.1228], ["Hf", 0.8685, 0.2204, 0.6261], ["Hf", 0.5126, 0.558, 0.5592], ["Hf", 0.4554, 0.3085, 0.7168], ["O", 0.2641, 0.2499, 0.7217], ["Mg", 0.1352, 0.3087, 0.7025], ["O", 0.0132, 0.6998, 0.2903], ["Mg", 0.0231, 0.5995, 0.5842], ["O", 0.4414, 0.6154, 0.8114], ["O", 0.1561, 0.3391, 0.3094], ["O", 0.3178, 0.9716, 0.3532], ["O", 0.6641, 0.7432, 0.5803], ["Hf", 0.6162, 0.6694, 0.7786], ["Hf", 0.0388, 0.8006, 0.6637], ["Hf", 0.0243, 0.0362, 0.6029], ["O", 0.8692, 0.2019, 0.7874], ["O", 0.4128, 0.0125, 0.6812], ["O", 0.6608, 0.8141, 0.2832], ["O", 0.9776, 0.0142, 0.7724], ["O", 0.9447, 0.9053, 0.5312], ["O", 0.8862, 0.8418, 0.6311], ["O", 0.8274, 0.0541, 0.6835], ["O", 0.8163, 0.3977, 0.8195], ["O", 0.1776, 0.1123, 0.5508], ["Hf", 0.7124, 0.8687, 0.6445], ["Hf", 0.7994, 0.0579, 0.5103], ["O", 0.4101, 0.5453, 0.3122], ["Hf", 0.7308, 0.2303, 0.3859], ["O", 0.3424, 0.6151, 0.7016], ["O", 0.2055, 0.2406, 0.4105], ["O", 0.9663, 0.9335, 0.8897], ["O", 0.9174, 0.5836, 0.5175], ["O", 0.7439, 0.8288, 0.382], ["O", 0.7647, 0.6502, 0.8136], ["O", 0.1462, 0.545, 0.6081], ["O", 0.9989, 0.449, 0.4603], ["Mg", 0.1503, 0.0589, 0.7387], ["O", 0.1729, 0.7446, 0.6895], ["O", 0.5162, 0.2151, 0.765], ["Hf", 0.0898, 0.025, 0.4744], ["O", 0.4532, 0.7601, 0.3682], ["Hf", 0.2814, 0.5958, 0.7746], ["O", 0.9846, 0.4135, 0.2294], ["Hf", 0.1114, 0.8398, 0.3497], ["Hf", 0.8464, 0.3656, 0.5138], ["O", 0.8427, 0.0338, 0.5881], ["O", 0.0591, 0.9568, 0.2993], ["Hf", 0.7552, 0.9621, 0.3306], ["Hf", 0.3785, 0.2362, 0.5506], ["Hf", 0.4395, 0.0185, 0.7561], ["O", 0.2172, 0.7035, 0.5071], ["Hf", 0.2683, 0.6047, 0.346], ["O", 0.5225, 0.2985, 0.6464], ["O", 0.6939, 0.2045, 0.6551], ["O", 0.6617, 0.5187, 0.5907], ["O", 0.7609, 0.1899, 0.4637], ["O", 0.8569, 0.3961, 0.5942], ["Hf", 0.8647, 0.5374, 0.3353], ["O", 0.6496, 0.3269, 0.5039], ["O", 0.4232, 0.9265, 0.4723], ["O", 0.4735, 0.3445, 0.4084], ["Hf", 0.8039, 0.0222, 0.7628], ["O", 0.6435, 0.8936, 0.4879], ["O", 0.1225, 0.0054, 0.6624], ["O", 0.4257, 0.0898, 0.5617], ["Hf", 0.0682, 0.6493, 0.4559], ["O", 0.2539, 0.9839, 0.773], ["O", 0.6791, 0.7858, 0.7151], ["Mg", 0.748, 0.4933, 0.7779], ["O", 0.7207, 0.5758, 0.3162], ["O", 0.3091, 0.1164, 0.4758], ["O", 0.3355, 0.8038, 0.782], ["Hf", 0.1862, 0.4032, 0.5748], ["O", 0.2166, 0.7371, 0.3891], ["O", 0.6802, 0.116, 0.5575], ["Mg", 0.0607, 0.3115, 0.4415], ["O", 0.9761, 0.3366, 0.6862], ["O", 0.2134, 0.3749, 0.5003], ["O", 0.5606, 0.5792, 0.4086], ["O", 0.7393, 0.8586, 0.8148], ["O", 0.6357, 0.0315, 0.3559], ["O", 0.8947, 0.6254, 0.6286], ["O", 0.3501, 0.3723, 0.5922], ["O", 0.5468, 0.8822, 0.6458], ["O", 0.0582, 0.5135, 0.3267], ["Hf", 0.3514, 0.1529, 0.3933], ["O", 0.0872, 0.5813, 0.7885], ["Hf", 0.9486, 0.3891, 0.7606], ["O", 0.5271, 0.1393, 0.4098], ["O", 0.9659, 0.1046, 0.4659], ["O", 0.9637, 0.6825, 0.3927], ["Hf", 0.9735, 0.315, 0.3033], ["O", 0.7125, 0.6369, 0.4941], ["Hf", 0.2628, 0.8962, 0.5296], ["O", 0.0563, 0.7873, 0.8456], ["Hf", 0.8265, 0.7029, 0.5637], ["O", 0.3822, 0.8532, 0.5794], ["O", 0.0851, 0.2364, 0.6252], ["O", 0.9264, 0.1077, 0.2974], ["Hf", 0.6115, 0.6577, 0.3343], ["O", 0.6, 0.9843, 0.7769], ["O", 0.4574, 0.6202, 0.4904], ["O", 0.3784, 0.6059, 0.5897], ["O", 0.1414, 0.4027, 0.7676], ["Hf", 0.9145, 0.8459, 0.8181], ["O", 0.4689, 0.4005, 0.5034], ["Mg", 0.0866, 0.6037, 0.2513], ["Hf", 0.3613, 0.4405, 0.4407], ["O", 0.9164, 0.2453, 0.3791], ["Hf", 0.3142, 0.7058, 0.6398], ["O", 0.3046, 0.1948, 0.3209], ["O", 0.1192, 0.8125, 0.5871], ["O", 0.1138, 0.8516, 0.4748], ["O", 0.9612, 0.2833, 0.5472], ["O", 0.7655, 0.4254, 0.4057], ["Mg", 0.6449, 0.744, 0.453], ["Hf", 0.7321, 0.4178, 0.6443], ["O", 0.7942, 0.3346, 0.315], ["Hf", 0.1266, 0.1579, 0.3353], ["O", 0.9914, 0.7945, 0.7437], ["Mg", 0.4317, 0.7709, 0.5147], ["O", 0.2342, 0.488, 0.4069], ["O", 0.5839, 0.4924, 0.7419], ["Hf", 0.436, 0.9176, 0.3927], ["O", 0.274, 0.6834, 0.2668], ["Hf", 0.6408, 0.4599, 0.4526], ["Hf", 0.1458, 0.7738, 0.7749], ["Mg", 0.5623, 0.1233, 0.4934], ["O", 0.1147, 0.9982, 0.3931], ["Hf", 0.532, 0.0441, 0.6191], ["O", 0.8211, 0.4519, 0.7155], ["H", 0.9237, 0.3707, 0.2001], ["H", 0.022, 0.9246, 0.2644], ["H", 0.3572, 0.4522, 0.3007], ["H", 0.3576, 0.7256, 0.2476], ["H", 0.0945, 0.828, 0.8794], ["H", 0.9374, 0.9971, 0.8978], ["H", 0.7513, 0.3077, 0.8303], ["H", 0.5491, 0.8957, 0.793]]}, "definitions": "The barrier for holes is the channel's valence edge less the insulator's, and that for electrons is the insulator's conduction edge less the channel's. By our own rule, the glass's valence edge passes over one filled level for every 20 anions, which in oxides usually puts it 0.2 to 0.7 eV under the highest, and with nitrogen can put it further. Its conduction edge passes over up to as many empty levels that are spread over fewer than ten atoms.", "run_times": ["r²SCAN and HSE06 on the channel in our DFT code, 2 runs (3 to 12 atoms): 10 to 58 s each on 16 vCPUs (AMD EPYC).", "melt, quench and vibrations of the glass with PET-MAD, 6 runs (98 atoms): 1,162 to 2,651 s each on 4 vCPUs (AMD EPYC, Intel Xeon).", "r²SCAN relaxation of the glass in our DFT code, 6 runs (98 atoms): 187 to 298 s each on 16 vCPUs (AMD EPYC).", "levels of the glass in our DFT code, once with HSE06 and twice with dielectric-dependent PBE0, 6 runs (98 atoms): 358 to 426 s each on 16 vCPUs (AMD EPYC).", "melt and quench of the film with PET-MAD, 16 runs (138 atoms): 1,072 to 2,748 s each on 4 vCPUs (AMD EPYC, Intel Xeon).", "relaxation of the sheet on the film with PET-MAD and D3, 16 runs (174 atoms): 331 to 861 s each on 4 vCPUs (AMD EPYC, Intel Xeon).", "r²SCAN+rVV10 relaxation of the stack in our DFT code, 16 runs (174 atoms): 94 to 286 s each on 16 vCPUs (AMD EPYC, Intel Xeon)."]}